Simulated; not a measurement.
{"formula": "In3(PO4)2", "space_group": "I-43d", "property": "point defect", "of": {"defect": "S on O's site", "site": ["O", "48e", 0.0376, 0.3812, 0.1263]}, "method": {"name": "r²SCAN supercell at one k-point, searched from several starting structures in PBEsol, corrected for its size, and set against HSE06's band edges", "program": "VASP 6.6.1, with our DFT code for the band edges and the permittivity, and pydefect 0.10.1 for the correction", "known_error": "This sort of defect wasn't checked systematically, but donors' levels deeper than 0.1 eV were 0.4 eV from measured ones on average, and anion vacancies' 0.6 eV; formation energies were 0.5 eV off for Schottky and Frenkel pairs, nearly all in halides, and a like calculation of neutral oxygen vacancies was 0.8 eV off."}, "notes": ["An electron that might trap itself beside it wasn't sought. Only the nearest neighbours are listed, so longer bonds may be left out.", "The remaining notes are on the crystal's structure and ground state.", "The gap in r²SCAN is typically 20 to 30% too narrow, by our tests."], "caution": "Some of these results are doubtful; see the notes after them.", "structure": {"cell": {"a": 11.165}, "sites": [["In", "24d", 0.2558, 0, 0.25], ["P", "16c", 0.0452, 0.0452, 0.0452], ["O", "16c", 0.214, 0.214, 0.214], ["O", "48e", 0.0376, 0.3812, 0.1263]], "relaxed_in": "r²SCAN", "starting_structure": "a measured one from the Crystallography Open Database"}, "values": {"stable_charges": null, "transition_levels": null, "formation_energy_with_fermi_level_at_valence_band_top_eV": null, "formation_energy_with_fermi_level_in_mid_gap_eV": null}, "ground_state": {"method": "r²SCAN", "program": "our DFT code", "energy_above_hull_meV_per_atom": 0, "magnetic_order": "none"}, "notes_on_the_results": {"notes": ["Charges from +2 to −2 were calculated, in a supercell of 52 atoms whose images lie 9.7 Å apart. There, at one mean-value k-point, away from Γ, VASP relaxed 16 defect structures with PBEsol, and then, with r²SCAN, the best at each charge that the defect held. A relaxation stops, often at its first step in the second functional, once it is predicted to gain under 4 meV more in the first or 8 meV in the second, and that gain is counted. One that runs out of steps may have up to 50 meV left. The size correction (after Kumagai and Oba) uses a static permittivity of 24. Of two sites it is on the one that is lowest at a charge of 0, by 0.18 eV in PBEsol. Its other charges were started only there, and on another site its levels may differ.", "The band edges are HSE06's, by our DFT code, 4.5 eV apart. Aligned by the mean electrostatic potential, HSE06's valence-band top lies 0.44 eV below r²SCAN's, and its conduction-band bottom 0.28 eV above r²SCAN's, whose gap is 3.76 eV with the supercell's settings. Unless it is said below, a deep level stays put while those edges move, so its depth changes by that edge's shift.", "The defect's levels aren't settled, since at a charge of +2 the whole cell rearranged. Started from the same rearrangement, the perfect supercell gains nothing that matters in PBEsol, so the rearrangement is the defect's own, and reaches too far for this cell.", "The study goes on without counting those runs of the defect, so none of the numbers below is settled. That leaves no calculated state at a charge of +2, though one there may be stable. It may lie far lower, so any formation energy below may be far too high, and any charge beyond those that were calculated is a guess. As the Fermi level rises through the gap, the defect's charge goes from 0 to −2. (0/−2) lies 3.93 eV above the valence-band top and 0.55 eV below the conduction-band bottom. It takes more than one electron at once (negative U), and there the charge −1 lies 0.13 eV higher.", "At a charge of 0, it has 1 P at 2.01 Å, where O had 1 P at 1.53 Å, and lies 0.6 Å off the site. At a charge of −2, it has 1 P at 2.00 Å, where O had 1 P at 1.53 Å, and lies 0.7 Å off the site, and one O atom has moved 0.8 Å towards the defect's site.", "Formation energy, not settled: 1.45 eV with the Fermi level in mid-gap (1.45 eV at the valence-band top and 0.34 eV at the conduction-band bottom), under the conditions of growth that favour the defect most, with chemical potentials, counted from the elements at 0 K, of −1.26 eV for S and −3.19 eV for O, in equilibrium with solid InP from the Materials Project, solid InPO₄ from the Materials Project and solid InS from the Materials Project.", "At a charge of −2 the defect can capture a hole from the valence-band top, which frees 3.79 eV. Its luminescence isn't settled, since its levels aren't, so these numbers are only for information. The atoms then move, by 9.9 amu^½ Å in mass-weighted distance, and give 1.06 eV to phonons, so the emission peaks at 2.73 eV. Of that relaxation, 0.43 eV is the correction for the cell's size, mostly for the ions' polarisation beyond it. The motion and its forces are only those within the cell. By the forces that set off that motion, the phonons' mean energy is 50 meV, and so the Huang–Rhys factor is 21. That makes the band 0.54 eV wide at half its height in the cold, and 0.63 eV at 300 K. The two states' parabolas cross 1.8 eV up, which is the classical barrier to capture without light. Any error in HSE06's gap passes into these energies. This capture is at the level (−1/−2), 3.79 eV above the valence-band top and 0.69 eV below the conduction-band bottom. That isn't among the levels above, since the state at a charge of −1 misses being stable by 0.13 eV where it comes nearest. In that state, with one unpaired electron and 62% of the atoms' spin on two In, it has 1 P at 2.02 Å, where O had 1 P at 1.53 Å, and lies 0.7 Å off the site.", "At a charge of +2 at least one starting structure didn't settle, or rearranged the whole cell, and is left out.", "These further numbers aren't settled. A state at a charge of +2 isn't counted, since the whole cell rearranged. If it is counted, then by r²SCAN's own states, at +2, +1, 0, −1 and −2, (+2/0) lies 1.43 eV above the valence-band top. At a charge of +1 the search for a trapped hole found one that is bound by 1.34 eV, but only 25% of it lies on its leading atom. The distortion that traps the hole costs 1.06 eV, so that its light would peak at 2.08 eV."]}, "run_times": {"this_property": ["Our DFT code, r²SCAN single point (52 atoms, 3×3×3 k-mesh): 27 s on 4 vCPUs (AMD EPYC).", "Our DFT code, HSE06 single point with band energies (52 atoms, 2×2×2 k-mesh, bands at 1 k-point): 2.1 min on 16 vCPUs (AMD EPYC).", "Our DFT code, r²SCAN single point with band energies (52 atoms, 3×3×3 k-mesh, bands at 4 k-points): 16 s on 16 vCPUs (AMD EPYC).", "Our DFT code, r²SCAN DFPT Γ-point phonons, permittivity and Born charges with their ground state (52 atoms, 3×3×3 k-mesh, further k-points of its own for the field's response): 2.8 min on 16 vCPUs (AMD EPYC).", "pydefect, finite-size charge corrections, 33 runs: 2 to 4 s each on 4 vCPUs (AMD EPYC), summing to 87 s.", "Its runs, timed or not, include those on the perfect crystal, and any on an element, but not those behind its hull of competing phases."]}}